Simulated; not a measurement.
{"formula": "Nb3B2", "space_group": "P4/mbm", "property": "plasma frequency and Fermi velocity", "method": {"name": "r²SCAN", "program": "The DFT code and BoltzTraP2 26.3.1", "known_error": "In our tests on 28 metals, its plasma frequencies missed the measured ones by 13% in the median and were mostly too high, most of all in the magnets Fe and FeSn, at 1.7 and 2.6 times the measured."}, "notes": ["BoltzTraP2 interpolated the bands from 1008 irreducible k-points. The sums over the Fermi surface are at 300 K, without spin–orbit coupling. The plasma frequency is Drude's, unscreened. All electrons are taken to have one mean free path λ, which isn't calculated. Correlations that make electrons heavier are left out."], "values": {"plasma_frequency_eV": 4.62, "rms_fermi_velocity_1e5_m_per_s": 6.16, "resistivity_times_mean_free_path_1e-16_ohm_m2": 14.8, "lowest_plasma_frequency_eV": 4.21, "highest_plasma_frequency_eV": 5.36, "resistivity_times_mean_free_path_along_best_axis_1e-16_ohm_m2": 11.3, "resistivity_times_mean_free_path_along_worst_axis_1e-16_ohm_m2": 17.5}, "structure": {"cell": {"a": 6.206, "c": 3.296}, "sites": [["Nb", "2a", 0, 0, 0], ["Nb", "4h", 0.1784, 0.6784, 0.5], ["B", "4g", 0.3946, 0.8946, 0]], "relaxed_in": "r²SCAN", "starting_structure": "a calculated one from the Materials Project"}, "ground_state": {"method": "r²SCAN", "program": "dft", "energy_above_hull_meV_per_atom": 0, "magnetic_order": "none"}, "notes_on_the_results": {"notes": ["The plasma frequency is 4.21 eV in the ab plane and 5.36 along c, with a root mean square of 4.62.", "The resistivity times λ is 17.5 × 10⁻¹⁶ Ω m² in the ab plane and 11.3 along c, with a harmonic mean of 14.8."]}, "run_times": {"this_property": ["r²SCAN single point with band energies (10 atoms, 350 k-points, bands at 74 k-points): 22 s on 4 vCPUs (Intel Xeon).", "r²SCAN single point with band energies, 6 runs (10 atoms, 350 k-points): from 3 s (bands at 165 k-points) to 18 s (bands at 1,008 k-points) on 16 vCPUs (AMD EPYC), summing to 43 s.", "BoltzTraP2, band interpolation and Boltzmann transport, 4 runs (10 atoms): from 7 s (7 bands, 165 irreducible k-points) to 14 s (6 bands, 1,008 irreducible k-points) on 4 vCPUs (AMD EPYC), summing to 37 s.", "Together these used 15 vCPU-minutes."]}}